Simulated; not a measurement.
{"formula": "Ca2LaYSe4", "space_group": "P2/m", "property": "plasma frequency and Fermi velocity", "method": {"name": "r²SCAN+rVV10", "program": "The DFT code and BoltzTraP2 26.3.1", "known_error": "In our tests on 28 metals, its plasma frequencies missed the measured ones by 13% in the median and were mostly too high, most of all in the magnets Fe and FeSn, at 1.7 and 2.6 times the measured."}, "notes": ["BoltzTraP2 interpolated the bands from 5590 irreducible k-points. The sums over the Fermi surface are at 300 K, without spin–orbit coupling. The plasma frequency is Drude's, unscreened. All electrons are taken to have one mean free path λ, which isn't calculated. Correlations that make electrons heavier are left out."], "values": {"plasma_frequency_eV": 3.97, "rms_fermi_velocity_1e5_m_per_s": 6.3, "resistivity_times_mean_free_path_1e-16_ohm_m2": 20.5, "lowest_plasma_frequency_eV": 3.33, "highest_plasma_frequency_eV": 4.32, "resistivity_times_mean_free_path_along_best_axis_1e-16_ohm_m2": 17.7, "resistivity_times_mean_free_path_along_worst_axis_1e-16_ohm_m2": 27.7}, "structure": {"cell": {"a": 7.2, "b": 4.146, "c": 7.287, "beta": 109.16}, "sites": [["Ca", "1a", 0, 0, 0], ["Ca", "1e", 0.5, 0.5, 0], ["La", "1f", 0, 0.5, 0.5], ["Y", "1g", 0.5, 0, 0.5], ["Se", "2m", 0.262, 0, 0.7579], ["Se", "2n", 0.2584, 0.5, 0.2491]], "relaxed_in": "r²SCAN+rVV10", "starting_structure": "a calculated one from the Alexandria database"}, "ground_state": {"method": "r²SCAN+rVV10", "program": "dft", "energy_above_hull_meV_per_atom": 46, "magnetic_order": "none"}, "notes_on_the_results": {"notes": ["The plasma frequency is 4.32 eV at 2° from a, 4.19 along b and 3.33 at 2° from the normal to the ab plane, with a root mean square of 3.97. On their own k-mesh, these sums have 0.39 states per eV and atom at the Fermi level.", "The resistivity times λ is 17.7 × 10⁻¹⁶ Ω m² along a, 18.7 along b and 27.7 normal to the ab plane, with a harmonic mean of 20.5."]}, "run_times": {"this_property": ["r²SCAN+rVV10 single point with band energies, 11 runs (8 atoms, 240 k-points): from 14 s (bands at 110 k-points) to 58 s (bands at 1,863 k-points) on 16 vCPUs, summing to 5.4 min.", "BoltzTraP2, band interpolation and Boltzmann transport, 4 runs (8 atoms, 4 bands): from 3 s (110 irreducible k-points) to 18 s (2,132 irreducible k-points) on 4 vCPUs (Intel Xeon), summing to 28 s.", "BoltzTraP2, band interpolation and Boltzmann transport (8 atoms, 4 bands, 5,590 irreducible k-points): 2.9 min on 32 vCPUs (AMD EPYC).", "Together these used 3.0 vCPU-hours."]}}